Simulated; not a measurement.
{"material": "amorphous B₆₅H₃₅ at 1.476 g/cm³", "family": "covalent amorphous films", "design": {"base": "B", "second": "H", "second_percent": 35, "third": null, "third_percent": 0, "fourth": null, "fourth_percent": 0, "packing": 74}, "nominal_atomic_percent": {"B": 65.0, "H": 35.0}, "method": "One cell of this glass, which learned potentials quenched from the melt and DFT then relaxed. One cell's values scatter about the glass's. Springs hindered gas molecules from forming while it was hot, and where there is Si they also hinder any O from bonding to C or H. The density is an input. So fast a quench leaves far more dangling bonds than a real film has, and the composition may really crystallise or unmix. VASP then calculated the cells in r²SCAN+rVV10 at one k-point, without spin. A cell counts as relaxed if no force is over 0.15 eV/Å. A learned potential proposes how the ions follow a strain or a field, and directions in which it slides are pinned. That can leave one cell's modulus a fifth too high. The moduli are Voigt's averages, an upper bound. Neighbours are counted within 0.4 Å of the sum of their covalent radii but not across four-membered rings, and their means are over the atoms other than hydrogen. The mean bond length averages each kind of bond's median, and leaves out bonds to hydrogen. The formation energy is from the elements' crystals and molecules, whose runs had their own cutoff and k-meshes, with no correction. The electrons' responses are plain r²SCAN's. The spectrum is of independent electrons on a finer mesh, with the empty bands raised by HSE06's shift. The index is at 633 nm, from ε∞ in a finite field, with that spectrum's dispersion. A defect's absorption can pull a cell's index below √ε∞.", "check_against_measurements": {"summary": "Against measurements on deposited films, at their measured densities, this method's mean error, and its root-mean-square error in a change, were: Young's modulus 15% high and 31% (9 cases, and 4 with no value); index 31% high and 76% (10 cases, and 7 with no value); dielectric constant κ 4% low and 23% (13 cases, and 1 with no value). Over amorphous materials of all sorts, they were 1% high and 2% for 50 bond lengths, and 1% high and 13% for 53 coordination numbers. The index did no better than predicting no change. No formation energy or thermal conductivity was compared.", "properties": {"Young's modulus": {"bar": "missed, with an error in a change of 31%, against a bar of 22% and 143% for predicting no change", "least_change_taken_as_resolved": "37%"}, "dielectric constant κ": {"bar": "missed, with an error in a change of 23%, against a bar of 15% and 40% for predicting no change", "least_change_taken_as_resolved": "27%"}, "mean bond length": {"bar": "missed, with an error in a change of 2.7% among films, against a bar of 2% and 22% for predicting no change", "least_change_taken_as_resolved": "4%"}, "mean coordination number": {"bar": "missed, with an error in a change of 13% (15% among films), against a bar of 10% and 69% for predicting no change", "least_change_taken_as_resolved": "17%"}}, "failed": {"refractive index": "an error in a change of 76%, against a bar of 3.5% and 18% for predicting no change"}}, "atoms_in_the_cell": {"B": 87, "H": 47}, "density_g_per_cm3": 1.476, "youngs_modulus_gpa": 81.465, "mean_coordination": 6.218, "mean_bond_length_angstrom": 1.787, "formation_energy_ev_per_atom": 0.036, "pressure_gpa": 0.55, "refractive_index": 2.489, "bulk_modulus_gpa": 46.826, "shear_modulus_gpa": 33.662, "electronic_dielectric_constant": 5.023, "hse06_gap_between_levels_at_gamma_ev": 1.513, "failures": ["It gave no ions' response. The learned potential, which proposes the ions' moves, kept sliding into other minima."], "structure_from_the_learned_potential": {"cubic_cell_side_angstrom": 10.358, "positions_angstrom": {"B": [[3.524, 0.371, 2.512], [5.797, 2.102, 3.47], [10.258, 6.777, 10.243], [0.457, 9.456, 6.432], [0.933, 6.124, 9.043], [6.22, 2.089, 8.582], [3.119, 9.627, 9.974], [3.863, 9.669, 5.467], [0.516, 3.862, 1.306], [7.046, 8.241, 4.155], [8.864, 1.049, 7.932], [0.072, 8.422, 0.411], [2.344, 8.643, 8.85], [1.614, 3.281, 2.57], [7.052, 0.385, 5.508], [9.609, 4.322, 3.904], [9.06, 7.921, 9.821], [5.848, 9.325, 1.441], [9.41, 4.517, 2.133], [9.327, 7.077, 6.975], [9.396, 2.892, 1.415], [7.774, 9.091, 5.563], [0.813, 3.571, 4.131], [7.583, 9.928, 4.035], [3.778, 4.902, 3.624], [4.328, 3.182, 4.213], [5.974, 9.512, 8.241], [8.621, 3.186, 2.938], [3.368, 3.583, 2.621], [9.704, 2.571, 4.226], [6.172, 0.613, 4.114], [7.203, 0.499, 8.405], [0.751, 6.621, 7.321], [0.267, 7.782, 6.018], [9.817, 6.92, 8.603], [5.179, 5.953, 3.347], [4.491, 1.993, 8.729], [4.194, 1.323, 1.172], [6.548, 4.98, 3.789], [9.673, 9.967, 7.597], [6.113, 3.45, 4.437], [6.884, 3.14, 9.837], [7.462, 1.8, 7.263], [9.652, 1.752, 2.681], [6.22, 5.137, 2.079], [8.441, 2.44, 0.081], [5.303, 0.335, 5.672], [0.648, 2.15, 1.69], [8.445, 3.664, 9.148], [5.325, 7.642, 3.929], [9.501, 2.22, 9.067], [1.07, 9.805, 8.129], [2.242, 7.031, 8.386], [0.599, 4.713, 2.832], [5.643, 2.136, 1.778], [4.17, 9.75, 1.016], [1.581, 7.474, 10.107], [4.563, 9.183, 2.627], [5.559, 0.581, 9.146], [4.013, 0.703, 9.883], [5.075, 4.809, 4.728], [1.249, 9.307, 9.908], [0.833, 1.958, 3.47], [6.919, 3.446, 2.826], [6.963, 1.351, 10.078], [4.906, 3.527, 9.809], [9.175, 8.391, 8.138], [8.54, 0.858, 9.615], [4.393, 5.011, 1.896], [6.176, 9.426, 3.159], [3.572, 2.37, 10.184], [4.539, 10.289, 3.949], [4.312, 3.151, 1.185], [8.797, 2.844, 7.603], [6.607, 9.618, 6.671], [6.272, 8.006, 5.787], [9.874, 9.445, 9.371], [5.07, 9.173, 6.606], [1.672, 8.27, 7.155], [7.159, 3.433, 7.965], [5.684, 0.553, 0.664], [3.801, 8.552, 4.079], [4.198, 2.002, 2.785], [5.922, 3.718, 1.068], [4.463, 7.941, 5.55], [2.162, 4.627, 3.6], [9.186, 8.738, 6.434]], "H": [[1.583, 0.52, 8.086], [3.934, 6.988, 6.003], [1.1, 1.39, 0.911], [8.572, 10.157, 3.47], [1.439, 1.12, 4.031], [7.473, 5.515, 4.275], [2.463, 2.723, 9.973], [3.677, 2.713, 5.089], [4.964, 5.124, 5.863], [6.711, 3.159, 5.405], [9.261, 5.112, 4.705], [2.558, 8.272, 6.388], [2.871, 10.214, 5.795], [0.311, 2.234, 9.258], [7.458, 1.553, 5.947], [2.686, 8.246, 3.79], [3.853, 2.1, 7.735], [9.24, 0.678, 2.466], [0.524, 7.417, 4.919], [8.565, 6.249, 6.601], [9.444, 3.387, 6.783], [3.825, 5.666, 1.085], [6.595, 4.31, 7.407], [1.108, 4.967, 9.15], [10.272, 8.734, 1.543], [0.84, 10.225, 5.622], [2.332, 7.182, 0.622], [1.382, 5.717, 2.993], [6.37, 8.399, 0.918], [6.554, 7.033, 6.413], [6.124, 8.516, 8.877], [1.888, 10.154, 0.241], [0.984, 5.602, 6.747], [7.785, 7.444, 3.68], [4.93, 1.325, 6.196], [3.233, 6.409, 8.177], [1.678, 4.005, 4.95], [9.388, 2.057, 5.235], [9.971, 5.988, 0.68], [7.967, 7.868, 10.267], [1.011, 4.28, 0.333], [6.855, 5.918, 1.447], [9.125, 10.314, 10.26], [2.379, 0.13, 2.628], [8.746, 5.4, 1.748], [4.642, 4.547, 9.273], [8.878, 4.735, 9.393]]}}, "structure_relaxed_by_dft": {"cubic_cell_side_angstrom": 10.358, "positions_angstrom": {"B": [[3.57, 0.335, 2.522], [5.857, 2.041, 3.421], [10.039, 6.863, 10.207], [0.513, 9.506, 6.534], [0.417, 6.229, 8.694], [6.172, 2.087, 8.61], [3.185, 9.529, 10.002], [3.914, 9.637, 5.491], [0.535, 3.972, 1.293], [7.119, 8.147, 4.168], [8.865, 1.134, 7.911], [0.01, 8.465, 0.443], [2.282, 8.587, 8.934], [1.638, 3.324, 2.541], [7.139, 0.346, 5.519], [9.641, 4.316, 3.929], [8.879, 8.176, 9.915], [5.853, 9.229, 1.449], [9.427, 4.584, 2.177], [9.61, 6.997, 7.18], [9.408, 3.002, 1.371], [7.847, 9.014, 5.57], [0.835, 3.545, 4.114], [7.686, 9.868, 4.044], [3.797, 4.854, 3.608], [4.333, 3.138, 4.177], [6.097, 9.49, 8.256], [8.63, 3.219, 2.932], [3.389, 3.552, 2.6], [9.722, 2.547, 4.191], [6.245, 0.549, 4.084], [7.232, 0.513, 8.419], [1.055, 6.614, 7.079], [0.329, 7.832, 6.063], [9.198, 6.976, 8.798], [5.233, 5.903, 3.37], [4.469, 1.888, 8.713], [4.197, 1.245, 1.137], [6.575, 4.924, 3.82], [9.676, 10.036, 7.62], [6.122, 3.36, 4.438], [6.845, 3.161, 9.817], [7.422, 1.799, 7.224], [9.642, 1.782, 2.6], [6.261, 5.065, 2.078], [8.433, 2.563, 0.062], [5.384, 0.3, 5.672], [0.648, 2.231, 1.615], [8.349, 3.741, 9.075], [5.431, 7.563, 3.993], [9.482, 2.363, 9.021], [1.023, 9.853, 8.244], [2.066, 7.013, 8.406], [0.629, 4.749, 2.864], [5.686, 2.044, 1.732], [4.177, 9.662, 1.035], [1.364, 7.478, 10.074], [4.622, 9.21, 2.648], [5.61, 0.528, 9.172], [4.006, 0.618, 9.847], [5.104, 4.745, 4.715], [1.233, 9.349, 9.96], [0.838, 1.962, 3.383], [6.949, 3.423, 2.84], [6.978, 1.382, 10.125], [4.936, 3.414, 9.712], [8.898, 8.539, 8.198], [8.578, 0.974, 9.602], [4.444, 4.925, 1.872], [6.279, 9.36, 3.153], [3.581, 2.302, 10.157], [4.605, 10.239, 3.973], [4.321, 3.047, 1.187], [8.734, 2.902, 7.534], [6.628, 9.579, 6.633], [6.347, 7.965, 5.841], [9.876, 9.63, 9.468], [5.117, 9.125, 6.63], [1.751, 8.282, 7.157], [7.088, 3.429, 7.917], [5.717, 0.474, 0.66], [3.896, 8.518, 4.137], [4.209, 1.984, 2.717], [5.906, 3.702, 1.056], [4.492, 7.892, 5.607], [2.171, 4.645, 3.645], [9.255, 8.754, 6.505]], "H": [[1.531, 0.576, 8.244], [3.933, 6.94, 6.032], [1.116, 1.485, 0.826], [8.697, 10.07, 3.5], [1.446, 1.095, 3.897], [7.492, 5.457, 4.32], [2.47, 2.665, 9.969], [3.657, 2.636, 5.022], [4.98, 5.068, 5.849], [6.703, 3.054, 5.417], [9.314, 5.101, 4.753], [2.667, 8.433, 6.474], [2.94, 10.23, 5.803], [0.295, 2.428, 9.19], [7.554, 1.528, 5.887], [2.81, 8.205, 3.741], [3.846, 1.953, 7.705], [9.18, 0.734, 2.334], [0.417, 7.526, 4.916], [8.784, 6.201, 6.79], [9.339, 3.474, 6.696], [3.887, 5.572, 1.041], [6.473, 4.283, 7.376], [0.408, 5.048, 8.778], [10.25, 8.732, 1.597], [0.884, 10.282, 5.718], [2.064, 7.014, 0.561], [1.359, 5.757, 3.121], [6.242, 8.223, 0.946], [6.623, 7.019, 6.517], [6.212, 8.476, 8.88], [1.88, 10.152, 0.307], [1.435, 5.675, 6.46], [7.874, 7.363, 3.687], [5.033, 1.309, 6.186], [3.007, 6.284, 8.452], [1.705, 3.992, 4.933], [9.417, 2.002, 5.192], [9.788, 6.049, 0.637], [7.875, 8.384, 0.144], [1.015, 4.476, 0.336], [6.891, 5.855, 1.446], [9.303, 0.161, 10.3], [2.427, 0.081, 2.652], [8.789, 5.524, 1.876], [4.656, 4.452, 9.207], [8.67, 4.869, 9.299]]}}, "run_times": ["melt and quenches on learned NEPs in LAMMPS, and an anneal on PET-MAD-S 1.6, 6 runs (132 to 134 atoms): 5,467 to 5,617 s each on 4 vCPUs (AMD EPYC).", "r²SCAN+rVV10 relaxation in VASP, 4 runs (132 to 134 atoms): 661 to 1,937 s each on 16 vCPUs (AMD EPYC).", "r²SCAN response to a field in VASP, with no result: 69 s on 16 vCPUs (AMD EPYC).", "r²SCAN+rVV10 elastic constants in VASP, 4 runs (132 to 134 atoms): 554 to 1,922 s each on 16 vCPUs (AMD EPYC, Intel Xeon).", "HSE06 levels in VASP, 3 runs (132 to 134 atoms): 66 to 85 s each on 16 vCPUs (AMD EPYC).", "r²SCAN optical spectrum in VASP, 3 runs (132 to 134 atoms): 284 to 388 s each on 16 vCPUs (AMD EPYC).", "r²SCAN response to a field in VASP, 2 runs (134 atoms): 409 to 644 s each on 16 vCPUs (AMD EPYC, Intel Xeon).", "r²SCAN+rVV10 force constants in VASP (134 atoms): 556 s on 16 vCPUs (Intel Xeon).", "r²SCAN+rVV10 force constants in VASP, with no result: 535 s on 16 vCPUs (AMD EPYC)."]}